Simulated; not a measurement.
{"formula": "W7O17(PO4)2", "space_group": "P2_1/c", "property": "magnetic ground state among collinear orders", "method": {"name": "r²SCAN+U (U = 3 eV on W)", "program": "dft", "known_error": "On oxides and halides with a U in our tests, it told rightly whether a magnet has a net moment or is an antiferromagnet in 158 of 184, missed measured ordered moments by 0.3 μB on average, and gave an order to 10 of 11 that really have none. Its competing phases and elements may have used any of our builds. Put on one zero, their energies agreed within 0.13 meV per atom in nine of ten, but about one magnetic run in fifty ended in another state."}, "notes": ["The moments are spins alone, and a site's is that within a sphere whose radius is about 0.4 of its atom's shortest bond. That holds only a third to three quarters of a 4d or 5d ion's spin.", "A label such as W1 counts that element's sites, in the structure's order.", "The values with spin–orbit coupling rest on a further run, with no atom moved and the spins started along c. All the others leave it out.", "The polarisation is averaged over about 0.1 eV.", "The magnetic orders were compared without spin–orbit coupling, which is strong on W, and can change which is lowest.", "A U can give moments to a compound with one d electron that really has none, as it does the metal SrVO₃, and VO₂, whose ions really pair."], "caution": "Some of these results are doubtful; see the notes after them.", "values": {"magnetic_order": "ferromagnetic", "kind_of_order_is_decided_in_this_method": false, "net_moment_μB_per_formula_unit": 1.93, "magnetisation_T": 0.048, "site_moments_μB": {"W1": 0.34, "W2": 0.13, "W3": 0.05, "W4": 0.23, "O1": -0.07, "O3": -0.06, "O6": -0.04, "O7": -0.06, "O9": -0.07, "O10": -0.04}, "spin_polarisation_at_fermi_level_percent": 35, "with_spin_orbit": {"sizes_of_spin_moments_μB": {"W": {"from": 0.05, "to": 0.31}}, "net_spin_moment_μB_per_formula_unit": 1.75}, "without_it_on_the_same_k_points": {"sizes_of_spin_moments_μB": {"W": {"from": 0.05, "to": 0.35}}, "net_spin_moment_μB_per_formula_unit": 2.0}, "list_of_orders": [{"order": "parallel spins", "energy_meV_per_magnetic_atom": -28}, {"order": "spins opposed in none of the W1–W1 pairs at 6.58 Å and all of the W4–W4 pairs at 11.18 Å", "energy_meV_per_magnetic_atom": -25}, {"order": "spins opposed in all of the W1–W1 pairs at 6.58 Å (0.2 μB on only 1/3 of the W)", "energy_meV_per_magnetic_atom": -5.5}, {"order": "no moments", "energy_meV_per_magnetic_atom": 0}]}, "structure": {"cell": {"a": 5.312, "b": 6.581, "c": 27.229, "beta": 100.94}, "sites": [["W", "2a", 0, 0, 0], ["W", "4e", 0.1078, 0.1562, 0.6135], ["W", "4e", 0.3331, 0.5088, 0.3297], ["W", "4e", 0.4435, 0.1726, 0.4441], ["P", "4e", 0.1936, 0.7009, 0.2089], ["O", "2d", 0.5, 0, 0.5], ["O", "4e", 0.0674, 0.1955, 0.7964], ["O", "4e", 0.0579, 0.1686, 0.06], ["O", "4e", 0.0768, 0.6537, 0.3486], ["O", "4e", 0.1723, 0.5093, 0.1766], ["O", "4e", 0.1933, 0.5181, 0.908], ["O", "4e", 0.1843, 0.19, 0.9677], ["O", "4e", 0.2798, 0.6393, 0.2638], ["O", "4e", 0.3074, 0.6455, 0.5249], ["O", "4e", 0.3001, 0.5237, 0.0846], ["O", "4e", 0.385, 0.1556, 0.8846], ["O", "4e", 0.4203, 0.1916, 0.1444], ["O", "4e", 0.3955, 0.6558, 0.6954]], "relaxed_in": "r²SCAN+U (U = 3 eV on W)", "starting_structure": "a calculated one from the Materials Project"}, "ground_state": {"method": "r²SCAN+U", "program": "dft", "energy_above_hull_meV_per_atom": 0}, "notes_on_the_results": {"notes": ["By their coarse meshes of k-points, the list's energies can be several meV off.", "The magnetic order is undecided, since the lowest states are too close to rank with confidence. One of them has opposed spins and no net moment, and the values are for another. The pairs that O bridges at over 140° are W–O–W at 3.72 Å (163°) and 3.75 Å (166 to 180°).", "This is the lowest state found from 17 collinear starts. The list's distances and energies, per magnetic atom, are from rougher runs with fewer k-points, on the structure relaxed from parallel spins. With the two compared states relaxed and with the full k-points, the best other state lies within 0.1 meV per magnetic atom of it. The list leaves out further states, from −3.4 up. The atoms that count as magnetic here are 3/7 of the W.", "The electrons with a U may settle in several states, and this is the lowest that a search found in this cell.", "The ground state's Fermi level lies about 1.0 eV above a gap of about 1.2 eV, with 4 electrons between them for every 68 atoms. The minority spin has a gap of 2.29 eV, with the Fermi level within 0.05 eV of its upper edge.", "The crystal comes out as a metal with its U, which suits insulators: a U favours moments, and an order of charges or orbitals that would open a gap can be missed."]}}